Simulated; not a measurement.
{"material": "Fm-3m Ir(110) on Pmmn Cu₃Al(021)", "family": "joints between two conductors", "design": {"substrate": "Cu3Al", "film": "Ir", "fit": 1}, "method": "One abrupt interface between two stoichiometric slabs in vacuum, at 0 K, with the film strained to the substrate. Indices are on the axes of each space group's standard setting. Each crystal was relaxed beforehand in r²SCAN+rVV10 in VASP. The learned potential PET-MAD ranked its faces and endings, and with D3 chose the arrangement, and but for magnetic metals and some other magnets set the film's thinning and inner displacements and each slab's far face, which DFT holds as they are. r²SCAN+rVV10 in our DFT code (PAW, 480 eV, dipole correction) relaxed up to 6 Å on each side of the interface, and the same atoms of each slab alone, for up to three pairs of endings. The values are those of the pair with the highest work of separation less the cost of its two cuts, which is the potential's less what the bare slabs gain in DFT.", "check_against_measurements": {"summary": "The works were compared with published values for 30 pairs. The 6 pairs of solid elements, whose values rest on estimated surface energies, were 0.27 J/m² off (root mean square), but the 24 of a metal on a carbide, nitride or boride, mostly measured as liquid drops and then raised by 28% (the median by which the solid metals' calculated surface energies exceed their liquids' measured surface tensions), were 1.3 J/m² too high on average, and their differences hardly beat predicting none (1.15 against 1.26 J/m²). The work functions of 41 faces, nearly all of elements, were 0.31 eV off, and 0.11 eV too low on average. Works between other compounds, and the distance, are unchecked. About a fifth of the library was added after this comparison: most of its magnets, ordered alloys and semimetals, every crystal of over 24 atoms, and those with Pr, Nd or a noble gas.", "properties": {"work of separation": {"bar": "missed, with an error in a change of 1.18 J/m², against a bar of 0.45 and 1.44 for predicting no change", "least_change_taken_as_resolved": "1.45 J/m²"}, "contact potential": {"bar": "missed, with an error in a change of 0.41 eV, against a bar of 0.30 and 0.82 for predicting no change", "least_change_taken_as_resolved": "0.45 eV"}}}, "warnings": ["Nothing tests how far the two crystals would react in time, or whether this interface could be grown. Other faces, endings or oxygen contents can give very different values."], "caution": "Some of these results are doubtful; see the notes after them.", "substrate": {"formula": "Cu3Al", "space_group": "Pmmn", "lattice_lengths_A": [4.175, 5.096, 4.498], "face": "(021)", "cells_in_the_ending": 1, "outer_planes_before_relaxing": "Cu₃Al, Cu₃Al at 0.7 Å, Cu₃Al at 2.2 Å, Cu₃Al at 2.9 Å", "on_the_relaxed_bare_face": "each element's outermost atom lies at a depth of 0.0 Å for Al and 0.0 Å for Cu", "bare_work_function_eV": 4.77}, "film": {"formula": "Ir", "space_group": "Fm-3m", "lattice_lengths_A": [3.833, 3.833, 3.833], "face": "(110)", "cells_in_the_ending": 1, "outer_planes_before_relaxing": "Ir, Ir at 1.4 Å, Ir at 2.7 Å", "note": "The lattice lengths are the unstrained crystal's, and the bare levels the strained film's.", "bare_work_function_eV": 4.92}, "fit": "8 cells of Ir(110) on 2 of Cu₃Al(021), with [1-1-4] along [100], in 86.3 Å² and 168 atoms; the film is strained by +4.4% and −0.4% in the plane and −0.7% along its normal", "values": {"work_of_separation_J_per_m2": 4.49, "shortest_distance_across_A": 2.4, "contact_potential_eV": 0.14}, "standard_errors": {}, "definitions": {"work_of_separation_J_per_m2": "The energy to part the interface into two relaxed slabs, with the film still strained.", "shortest_distance_across_A": "The shortest distance between an atom of the substrate and one of the film.", "contact_potential_eV": "The film's work function less the substrate's, on the bare faces that join."}, "search": ["the learned potential PET-MAD, with D3's dispersion, relaxed 32 placings, and has a work of separation of 4.57 J/m² for this one", "Cu₃Al ends, before relaxing and in one cell of its face, in Cu₃Al, Cu₃Al at 0.7 Å, Cu₃Al at 2.2 Å, Cu₃Al at 2.9 Å"], "other_endings": [], "bonding": "shortest distance across 2.40 Å (Ir–Cu, the film's atom first); contacts within 1.17 times their covalent radii and 0.7 Å of both atoms' shortest: Ir–Cu 29.0 per nm² at 2.40–3.17 Å, Ir–Al 19.7 per nm² at 2.45–3.03 Å", "structure": {"cell_A": [[-8.35, 0.0, 0.0], [-4.175, -10.339, 0.0], [0.0, 0.0, 38.4]], "symbols": "Cu Cu Al Cu Cu Al Cu Cu Cu Cu Al Cu Cu Al Cu Cu Cu Cu Al Cu Cu Al Cu Cu Cu Cu Al Cu Cu Al Cu Cu Cu Cu Al Cu Cu Al Cu Cu Cu Cu Al Cu Cu Al Cu Cu Cu Cu Al Cu Cu Al Cu Cu Cu Cu Al Cu Cu Al Cu Cu Cu Cu Al Cu Cu Al Cu Cu Cu Cu Al Cu Cu Al Cu Cu Cu Cu Al Cu Cu Al Cu Cu Cu Cu Al Cu Cu Al Cu Cu Ir Ir Ir Ir Ir Ir Ir Ir Ir Ir Ir Ir Ir Ir Ir Ir Ir Ir Ir Ir Ir Ir Ir Ir Ir Ir Ir Ir Ir Ir Ir Ir Ir Ir Ir Ir Ir Ir Ir Ir Ir Ir Ir Ir Ir Ir Ir Ir Ir Ir Ir Ir Ir Ir Ir Ir Ir Ir Ir Ir Ir Ir Ir Ir Ir Ir Ir Ir Ir Ir Ir Ir", "substrate_atoms": 96, "positions_from_the_learned_potential_A": [[-8.35, -6.96, 7.26], [-8.35, -4.38, 7.27], [-8.35, -1.8, 7.22], [-8.35, -9.57, 7.3], [-6.26, -0.51, 7.84], [-6.27, -8.27, 7.75], [-6.26, -5.67, 7.86], [-6.26, -3.1, 7.84], [-8.35, -0.51, 9.41], [-8.35, -8.27, 9.42], [-8.35, -5.67, 9.38], [-8.35, -3.09, 9.42], [-6.26, -4.38, 10.09], [-6.26, -1.8, 10.08], [-6.26, -9.54, 10.07], [-6.26, -6.99, 10.07], [-8.35, -4.39, 11.58], [-8.35, -1.8, 11.59], [-8.35, -9.55, 11.58], [-8.35, -6.97, 11.58], [-6.26, -8.24, 12.27], [-6.26, -5.66, 12.28], [-6.26, -3.07, 12.28], [-6.26, -0.5, 12.28], [-8.35, -8.29, 13.77], [-8.35, -5.72, 13.78], [-8.35, -3.14, 13.78], [-8.35, -0.55, 13.78], [-6.27, -1.87, 14.39], [-6.28, -9.59, 14.52], [-6.28, -6.98, 14.46], [-6.26, -4.45, 14.46], [-8.34, -1.85, 16.1], [-8.36, -9.57, 16.12], [-8.37, -6.97, 16.0], [-8.33, -4.45, 15.99], [-6.27, -5.71, 16.76], [-6.21, -3.23, 16.57], [-6.27, -0.54, 16.32], [-6.34, -8.22, 16.62], [-8.36, -5.67, 18.2], [-8.12, -3.15, 18.3], [-8.41, -0.3, 19.26], [-8.58, -8.22, 18.29], [-6.48, -9.42, 18.64], [-6.42, -6.7, 19.22], [-5.9, -4.15, 19.13], [-6.06, -1.73, 18.32], [-4.18, -6.96, 7.26], [-4.18, -4.38, 7.27], [-4.18, -1.8, 7.22], [-4.18, -9.57, 7.3], [-2.09, -0.51, 7.84], [-10.44, -8.27, 7.75], [-10.44, -5.67, 7.86], [-2.09, -3.1, 7.84], [-4.18, -0.51, 9.41], [-4.18, -8.27, 9.42], [-4.18, -5.67, 9.38], [-4.18, -3.09, 9.42], [-2.09, -4.38, 10.09], [-2.09, -1.8, 10.08], [-10.44, -9.54, 10.07], [-10.44, -6.99, 10.07], [-4.18, -4.39, 11.58], [-4.17, -1.8, 11.59], [-4.18, -9.55, 11.58], [-4.18, -6.97, 11.58], [-10.44, -8.24, 12.27], [-10.44, -5.66, 12.28], [-2.09, -3.07, 12.28], [-2.09, -0.5, 12.28], [-4.18, -8.29, 13.77], [-4.18, -5.72, 13.78], [-4.18, -3.14, 13.78], [-4.18, -0.55, 13.78], [-2.08, -1.82, 14.52], [-10.43, -9.52, 14.4], [-10.44, -6.95, 14.45], [-2.07, -4.41, 14.48], [-4.16, -1.81, 16.04], [-4.19, -9.6, 16.0], [-4.22, -6.97, 15.93], [-4.14, -4.42, 15.93], [-10.43, -5.72, 16.72], [-2.0, -3.21, 16.68], [-2.08, -0.54, 16.71], [-10.51, -8.19, 16.56], [-4.16, -5.67, 18.06], [-3.98, -3.14, 18.13], [-4.12, -0.71, 19.27], [-4.34, -8.28, 18.08], [-10.62, -9.68, 18.31], [-10.86, -7.22, 19.27], [-1.97, -4.63, 19.11], [-1.86, -1.99, 18.71], [-2.09, -0.49, 31.18], [-4.44, -1.14, 30.02], [-2.1, -0.49, 28.62], [-4.45, -1.14, 27.25], [-2.1, -0.49, 25.94], [-4.44, -1.13, 24.6], [-2.09, -0.48, 23.26], [-4.51, -1.14, 21.9], [-2.1, -0.48, 20.69], [-3.14, -3.07, 31.18], [-5.49, -3.72, 30.02], [-3.14, -3.07, 28.62], [-5.49, -3.72, 27.25], [-3.14, -3.07, 25.94], [-5.5, -3.73, 24.59], [-3.17, -3.08, 23.23], [-5.51, -3.74, 21.88], [-3.23, -3.02, 20.6], [-6.79, -1.78, 31.18], [-9.14, -2.43, 30.02], [-6.79, -1.78, 28.62], [-9.15, -2.43, 27.25], [-6.8, -1.78, 25.94], [-9.15, -2.44, 24.58], [-6.8, -1.8, 23.23], [-9.18, -2.46, 21.87], [-6.88, -1.86, 20.57], [-4.18, -5.66, 31.18], [-6.53, -6.31, 30.02], [-4.18, -5.66, 28.62], [-6.54, -6.31, 27.25], [-4.19, -5.66, 25.94], [-6.53, -6.31, 24.6], [-4.18, -5.66, 23.23], [-6.48, -6.3, 21.88], [-4.19, -5.64, 20.54], [-7.83, -4.36, 31.18], [-10.18, -5.01, 30.02], [-7.84, -4.36, 28.62], [-10.19, -5.01, 27.25], [-7.84, -4.37, 25.94], [-10.19, -5.01, 24.59], [-7.84, -4.39, 23.22], [-10.21, -5.0, 21.85], [-7.94, -4.39, 20.57], [-5.22, -8.24, 31.18], [-7.58, -8.89, 30.02], [-5.23, -8.24, 28.62], [-7.58, -8.89, 27.25], [-5.23, -8.24, 25.94], [-7.57, -8.87, 24.58], [-5.2, -8.24, 23.21], [-7.55, -8.85, 21.88], [-5.14, -8.31, 20.56], [-8.88, -6.95, 31.18], [-11.23, -7.6, 30.02], [-8.88, -6.95, 28.62], [-11.23, -7.6, 27.25], [-8.88, -6.95, 25.94], [-11.22, -7.58, 24.61], [-8.88, -6.93, 23.21], [-11.23, -7.58, 21.89], [-8.77, -6.92, 20.53], [-9.92, -9.53, 31.18], [-12.27, -10.18, 30.02], [-9.92, -9.53, 28.62], [-12.28, -10.18, 27.25], [-9.93, -9.54, 25.94], [-12.27, -10.18, 24.6], [-9.91, -9.51, 23.23], [-12.2, -10.21, 21.91], [-9.83, -9.47, 20.59]], "relaxed_positions_A": [[-8.35, -6.96, 7.26], [-8.35, -4.38, 7.27], [-8.35, -1.8, 7.22], [-8.35, -9.57, 7.3], [-6.26, -0.51, 7.84], [-6.27, -8.27, 7.75], [-6.26, -5.67, 7.86], [-6.26, -3.1, 7.84], [-8.35, -0.51, 9.41], [-8.35, -8.27, 9.42], [-8.35, -5.67, 9.38], [-8.35, -3.09, 9.42], [-6.26, -4.38, 10.09], [-6.26, -1.8, 10.08], [-6.26, -9.54, 10.07], [-6.26, -6.99, 10.07], [-8.35, -4.39, 11.58], [-8.35, -1.8, 11.59], [-8.35, -9.55, 11.58], [-8.35, -6.97, 11.58], [-6.26, -8.24, 12.27], [-6.26, -5.66, 12.28], [-6.26, -3.07, 12.28], [-6.26, -0.5, 12.28], [-8.35, -8.29, 13.77], [-8.35, -5.72, 13.78], [-8.35, -3.14, 13.78], [-8.35, -0.55, 13.78], [-6.27, -1.87, 14.38], [-6.28, -9.57, 14.53], [-6.29, -6.98, 14.49], [-6.25, -4.46, 14.48], [-8.34, -1.85, 16.12], [-8.36, -9.57, 16.14], [-8.38, -6.98, 16.02], [-8.32, -4.46, 16.01], [-6.27, -5.7, 16.81], [-6.2, -3.21, 16.58], [-6.26, -0.54, 16.32], [-6.34, -8.21, 16.67], [-8.38, -5.69, 18.23], [-8.12, -3.19, 18.33], [-8.38, -0.25, 19.37], [-8.57, -8.23, 18.33], [-6.47, -9.49, 18.65], [-6.44, -6.69, 19.27], [-5.87, -4.11, 19.2], [-6.12, -1.71, 18.35], [-4.18, -6.96, 7.26], [-4.18, -4.38, 7.27], [-4.18, -1.8, 7.22], [-4.18, -9.57, 7.3], [-2.09, -0.51, 7.84], [-10.44, -8.27, 7.75], [-10.44, -5.67, 7.86], [-2.09, -3.1, 7.84], [-4.18, -0.51, 9.41], [-4.18, -8.27, 9.42], [-4.18, -5.67, 9.38], [-4.18, -3.09, 9.42], [-2.09, -4.38, 10.09], [-2.09, -1.8, 10.08], [-10.44, -9.54, 10.07], [-10.44, -6.99, 10.07], [-4.18, -4.39, 11.58], [-4.17, -1.8, 11.59], [-4.18, -9.55, 11.58], [-4.18, -6.97, 11.58], [-10.44, -8.24, 12.27], [-10.44, -5.66, 12.28], [-2.09, -3.07, 12.28], [-2.09, -0.5, 12.28], [-4.18, -8.29, 13.77], [-4.18, -5.72, 13.78], [-4.18, -3.14, 13.78], [-4.18, -0.55, 13.78], [-2.08, -1.83, 14.51], [-10.43, -9.51, 14.4], [-10.44, -6.94, 14.46], [-2.06, -4.42, 14.5], [-4.15, -1.81, 16.03], [-4.18, -9.61, 16.03], [-4.22, -6.97, 15.95], [-4.13, -4.42, 15.95], [-10.43, -5.74, 16.75], [-1.99, -3.22, 16.71], [-2.08, -0.55, 16.68], [-10.51, -8.2, 16.56], [-4.15, -5.65, 18.1], [-3.98, -3.1, 18.15], [-4.14, -0.74, 19.34], [-4.36, -8.28, 18.12], [-10.59, -9.67, 18.31], [-10.87, -7.24, 19.31], [-1.97, -4.62, 19.15], [-1.84, -1.94, 18.71], [-2.1, -0.51, 31.23], [-4.45, -1.16, 30.06], [-2.1, -0.51, 28.66], [-4.45, -1.16, 27.3], [-2.11, -0.51, 25.98], [-4.46, -1.15, 24.64], [-2.1, -0.51, 23.31], [-4.51, -1.16, 21.96], [-2.1, -0.5, 20.74], [-3.14, -3.09, 31.23], [-5.49, -3.74, 30.06], [-3.15, -3.09, 28.66], [-5.5, -3.74, 27.3], [-3.15, -3.09, 25.98], [-5.51, -3.75, 24.63], [-3.18, -3.09, 23.26], [-5.52, -3.76, 21.94], [-3.24, -3.04, 20.62], [-6.8, -1.8, 31.23], [-9.15, -2.45, 30.06], [-6.8, -1.8, 28.66], [-9.15, -2.45, 27.3], [-6.8, -1.8, 25.98], [-9.16, -2.46, 24.62], [-6.81, -1.82, 23.28], [-9.18, -2.48, 21.94], [-6.89, -1.89, 20.62], [-4.19, -5.68, 31.23], [-6.54, -6.33, 30.06], [-4.19, -5.68, 28.66], [-6.54, -6.33, 27.3], [-4.19, -5.68, 25.98], [-6.54, -6.33, 24.64], [-4.19, -5.68, 23.27], [-6.5, -6.32, 21.94], [-4.2, -5.66, 20.59], [-7.84, -4.38, 31.23], [-10.19, -5.03, 30.06], [-7.84, -4.38, 28.66], [-10.2, -5.03, 27.3], [-7.85, -4.39, 25.98], [-10.2, -5.03, 24.62], [-7.85, -4.41, 23.27], [-10.21, -5.01, 21.91], [-7.93, -4.41, 20.61], [-5.23, -8.26, 31.23], [-7.58, -8.91, 30.06], [-5.23, -8.26, 28.66], [-7.59, -8.91, 27.3], [-5.24, -8.26, 25.98], [-7.58, -8.9, 24.61], [-5.21, -8.26, 23.26], [-7.57, -8.88, 21.94], [-5.16, -8.32, 20.59], [-8.88, -6.97, 31.23], [-11.23, -7.62, 30.06], [-8.89, -6.97, 28.66], [-11.24, -7.62, 27.3], [-8.89, -6.97, 25.98], [-11.23, -7.61, 24.63], [-8.89, -6.95, 23.26], [-11.23, -7.6, 21.93], [-8.8, -6.94, 20.58], [-9.93, -9.55, 31.23], [-12.28, -10.2, 30.06], [-9.93, -9.55, 28.66], [-12.28, -10.2, 27.3], [-9.93, -9.56, 25.98], [-12.28, -10.2, 24.64], [-9.92, -9.53, 23.27], [-12.23, -10.22, 21.97], [-9.87, -9.52, 20.61]], "largest_force_eV_per_A": 0.033}, "notes_on_the_results": {"warnings": ["The joined cell has rearranged, moving an atom of Al in Cu₃Al by 1.2 Å, and another search could end elsewhere."]}, "run_times": ["structure search with the learned potential PET-MAD and D3 (168 atoms): 314 s on 16 vCPUs (AMD EPYC).", "r²SCAN+rVV10 relaxation of a slab in our DFT code, 3 runs (72 to 168 atoms): 51 to 614 s each on 16 vCPUs (AMD EPYC, Intel Xeon).", "r²SCAN+rVV10 single point of a slab in our DFT code (168 atoms): 470 s on 60 vCPUs (Intel Xeon).", "r²SCAN+rVV10 single point of a slab in our DFT code, 2 runs (72 to 96 atoms): 83 to 196 s each on 16 vCPUs (AMD EPYC, Intel Xeon)."]}